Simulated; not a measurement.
{"fragment": "CH2CH", "formula": "C2H3", "face": "Mo₃Si(110)", "about": "Part of a network of reactions for the thermal atomic layer deposition of Mo3Si on itself. The slab was cut from the crystal at rev-vdW-DF2's lattice (a = 4.891 Å), and is 6.7 Å thick, with its lowest 44% of atoms held and Si outermost. In rev-vdW-DF2 it had the lowest surface energy of 15 endings of 5 low-index faces that aren't polar, each in its smallest cell, at chemical potentials midway between those of the film's equilibria with its two neighbouring solids. In rev-vdW-DF2's tests of this slab with Cl, CO and an adatom, a finer k-mesh than the energies' moved an energy of adsorption by up to 0.008 eV (0.5%), a wider cell (where the site was the same) by 0.005 eV (0.3%), and more held layers by 0.05 eV (3.1%), where the percentages are of those energies' mean size.", "method": "Plane-wave PAW DFT. rev-vdW-DF2 made the structures and vibrations, from starts that learned potentials proposed, and r²SCAN+rVV10, optB88-vdW and RPBE are single points on those structures. optB88-vdW is close kin to rev-vdW-DF2, so their agreement shows little, and RPBE has no dispersion, so it binds large fragments too weakly. A star marks what is adsorbed. Each fragment is alone in its cell on a clean face, where a film that grows is crowded and rough. Energies are electronic, with no zero-point energy unless they say so. The slab is Mo48Si24, with its lowest 32 atoms held, in a cell of 1.35 nm² by 22.5 Å, with a dipole correction. Its k-mesh is 2×2 shifted for structures and 3×3 shifted for energies, which are extrapolated from a Gaussian smearing of 0.2 eV. Each energy had a search for lower electronic states. rev-vdW-DF2's also tested for a magnet, and the other methods have spin only where it found one. Free molecules and solids were relaxed in rev-vdW-DF2 too, in cells and meshes of their own, and each method has one cutoff for them and the slab. Atoms count as bonded within 1.22 times the sum of their covalent radii plus 0.1 Å, and hollows of different stacking aren't told apart. Wavenumbers are with the slab held still, so by the reduced mass the stretch of a bond to one of its atoms is too low, by up to about half where that atom is much the lighter.", "search": "The learned potential PET-MAD relaxed 40 starts, which were made by docking it at random sites. It then tried 16 changes to the lowest. Another learned potential relaxed 96 more starts. DFT relaxed 5 of the proposed structures.", "known_errors": ["Against 9 binding energies of H, O and small molecules on Ru, Rh and Ir, derived from measurements, the mean absolute error was 0.33 eV (29% of the mean size) in rev-vdW-DF2, 0.49 (43%) in r²SCAN+rVV10, 0.33 (29%) in optB88-vdW and 0.29 (25%) in RPBE. In rev-vdW-DF2, all of them were too strong. RPBE's error is mostly that of NH₃ and two alkanes, which it binds too weakly or not at all. In rev-vdW-DF2, 7 differences between them of over 0.2 eV (0.61 on average) were 25% off, and 100% had the right sign. So rev-vdW-DF2 missed our pass mark (0.2 eV and 25%, with differences under 50% off and 85% right in sign). Trends between faces are barely tested. No measured case had a halogen, a precursor or a large ligand, or was on Mo or a compound.", "A random 75 early fragments were searched again, about three times as hard and from another seed. In rev-vdW-DF2 that found a state over 0.1 eV lower (3% of a mean formation energy) in 6 of them, by at most 0.8 eV. The larger ones among them had had about 50 to 65 starts on PET-MAD, where later ones have 112."], "formation_energy_eV": {"reaction": "2 CH4(g) → CH2CH* + 2.5 H2(g)", "rev-vdW-DF2": 1.79, "r²SCAN+rVV10": 2.03, "optB88-vdW": 1.78, "RPBE": 2.5, "range": "0.72 eV, 36% of their mean size (0.25 eV without RPBE)", "signs": "agree"}, "in_rev-vdW-DF2": {"bonded": "C to 1 Mo and 1 Si; C to 1 Mo", "bonds_to_the_slab_Å": {"C1–Si(s)": [1.87], "C1–Mo(s)": [2.42], "C3–Mo(s)": [2.43]}, "own_bonds_Å": {"C1–H2": 1.1, "C1–C3": 1.39, "C3–H4": 1.09, "C3–H5": 1.09}, "bader_charge_e": -0.88, "bader_charges_e": {"C1": -0.83, "H2": 0.04, "C3": -0.17, "H4": 0.04, "H5": 0.04}, "work_function_eV": {"clean": 4.7, "with_it": 4.56}, "d_band_centre_of_the_bonded_atoms_when_clean_eV": -0.28, "largest_move_of_a_slab_atom_Å": 0.15, "wavenumbers_cm-1": "121 212 297 348 521 644 849 886 959 1205 1282 1439 3001 3012 3102", "poses_and_their_eV_above_it_on_the_structures_mesh": [["C to 1 Mo and 1 Si; C to 1 Mo", 0.0], ["C to 1 Mo and 1 Si; C to 1 Mo", 0.06], ["C to 2 Mo and 1 Si; H to 1 Mo; C to 1 Mo", 0.19], ["C to 1 Mo and 1 Si; C to 2 Mo; H to 1 Mo", 0.44]], "structure_Å": "C1 0.00 0.00 1.48; H2 -0.77 -0.60 1.98; C3 1.33 -0.26 1.80; H4 2.11 0.47 1.59; H5 1.57 -1.01 2.56; Mo(s) 1.00 -0.95 -0.51; Si(s) -0.62 1.07 0.08"}, "run_times": ["a search for a fragment's poses with the learned potential PET-MAD (77 atoms): 117 s on 16 vCPUs (AMD EPYC).", "relaxations with a learned potential, and not DFT (77 atoms): 12 s on one shared H100.", "rev-vdW-DF2 relaxation of a slab, 6 runs (72 to 77 atoms): 31 to 175 s each on 16 vCPUs (AMD EPYC, Intel Xeon).", "rev-vdW-DF2 single point on a slab, with a search for lower electronic states, 3 runs (72 to 77 atoms): 19 to 259 s each on 16 vCPUs (AMD EPYC).", "r²SCAN+rVV10 single point on a slab, with a search for lower electronic states, 2 runs (72 to 77 atoms): 95 to 152 s each on 16 vCPUs (AMD EPYC).", "optB88-vdW single point on a slab, with a search for lower electronic states, 2 runs (72 to 77 atoms): 30 to 54 s each on 16 vCPUs (AMD EPYC).", "RPBE single point on a slab, with a search for lower electronic states, 2 runs (72 to 77 atoms): 39 to 46 s each on 16 vCPUs (AMD EPYC).", "rev-vdW-DF2 force constants of an adsorbate by finite differences in the DFT code (77 atoms): 1,499 s on 16 vCPUs (Intel Xeon)."]}